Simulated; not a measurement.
{"step": "H2O* + Cl* → HCl* + OH*", "face": "IrSi(011)", "about": "Part of a network of reactions for the thermal atomic layer deposition of IrSi on itself. The slab was cut from the crystal at rev-vdW-DF2's lattice (a = 5.556, b = 3.295, c = 6.265 Å), and is 7.4 Å thick, with its lowest 50% of atoms held and Si outermost. In rev-vdW-DF2 it had the lowest surface energy, by only 1 to 3%, of 38 endings of 9 low-index faces that aren't polar, each in its smallest cell, at chemical potentials midway between those of the film's equilibria with its two neighbouring solids. In rev-vdW-DF2's tests of this slab with Cl, CO and an adatom, a finer k-mesh than the energies' moved an energy of adsorption by up to 0.03 eV (1.6%), and more held layers by 0.07 eV (4.1%), where the percentages are of those energies' mean size.", "method": "Plane-wave PAW DFT in our DFT code. rev-vdW-DF2 made the structures and vibrations, from starts that learned potentials proposed, and r²SCAN+rVV10, optB88-vdW and RPBE are single points on those structures. optB88-vdW is close kin to rev-vdW-DF2, so their agreement shows little, and RPBE has no dispersion, so it binds large fragments too weakly. A star marks what is adsorbed. Each fragment is alone in its cell on a clean face, where a film that grows is crowded and rough. Energies are electronic, with no zero-point energy unless they say so. The slab is Ir48Si48, with its lowest 48 atoms held, in a cell of 1.57 nm² by 22.5 Å, with a dipole correction. Its k-mesh is 2×2 shifted for structures and 2×2 shifted for energies, which are extrapolated from a Gaussian smearing of 0.2 eV. Each energy had a search for lower electronic states. rev-vdW-DF2's also tested for a magnet, and the other methods have spin only where it found one. Wavenumbers are with the slab held still, so by the reduced mass the stretch of a bond to one of its atoms is too low, by up to about half where that atom is much the lighter. Reactants and products are each at their lowest found, and apart, from runs that aren't among those timed here. Atoms count as bonded within 1.22 times the sum of their covalent radii plus 0.1 Å, and hollows of different stacking aren't told apart.", "search": "The learned potential PET-MAD began 18 scans and 40 guesses with the bonds half made, and refined the lowest, which it also tried at 24 other places. Another learned potential climbed from 32 copies of the lowest tops. DFT tried 3 of the lowest paths, and a lower one may exist. Moves between sites and conformers are taken to be faster than the step. One calculator jumped between all these structures, which is the likely cause of any warning on its trajectory's energy.", "known_errors": ["Against 15 barriers of small molecules on Ru, Rh, Ir and NiAl, derived from measurements (three are those of functionals that match molecular beams, one of them RPBE), the mean absolute error was 0.41 eV (46% of the mean size) in rev-vdW-DF2, 0.50 (55%) in r²SCAN+rVV10, 0.35 (39%) in optB88-vdW and 0.16 (18%) in RPBE. On average rev-vdW-DF2 put the 7 from the gas 0.56 eV (77%) too low, the 5 splittings on the surface 0.29 eV (31%) too low and the 3 recombinations 0.28 eV (22%) too high. In rev-vdW-DF2, 29 differences between them of over 0.2 eV (0.87 on average) were 58% off, and 86% had the right sign. So rev-vdW-DF2 missed our pass mark (0.2 eV and 25%, with differences under 50% off and 85% right in sign). RPBE met it. Trends between faces are barely tested. No measured case had a halogen, a precursor or a large ligand, or was on Mo or a silicide.", "A random 162 steps were searched again on PET-MAD alone, about three times as hard and from another seed. In rev-vdW-DF2 its top was over 0.1 eV lower (about 14% of a typical barrier) in 24, and that much higher in 11. Only 10 of the lower ones were converged saddles that lead to the products, and those were at most 0.5 eV lower.", "As a test of the program alone, VASP made r²SCAN+rVV10 single points on the same structures for 1099 steps of smaller fragments without spin. Its barriers differed from our DFT code's by a mean 0.004 eV (0.6% of their mean size), and by at most 0.03."], "outcome": "On the lowest proposed path DFT couldn't converge this step's saddle, so the barrier is only an estimate, which may be too high or too low. The top is no stationary point: DFT relaxed it with its reacting coordinates held where PET-MAD's path was highest, and with springs on any other bond within the adsorbate that was about to part. ", "reaction_energy_eV": {"rev-vdW-DF2": 0.51, "r²SCAN+rVV10": 0.63, "optB88-vdW": 0.42, "RPBE": 0.45, "range": "0.21 eV, 42% of their mean size (0.21 eV without RPBE)", "signs": "agree"}, "in_rev-vdW-DF2": {"apart": {"H2O*": "O to 1 Si", "Cl*": "Cl to 1 Si", "HCl*": "no bond to the slab", "OH*": "O to 1 Si"}, "at_the_top": {"bonds_to_the_slab_Å": {"O1–Si(s)": [1.7]}, "own_bonds_Å": {"O1–H3": 0.97, "H2–Cl4": 1.34}, "bader_charge_e": -0.79, "bader_charges_e": {"O1": -1.37, "H2": 0.41, "H3": 0.58, "Cl4": -0.41}, "work_function_eV": {"clean": 4.95, "with_it": 4.91}, "largest_move_of_a_slab_atom_Å": 0.16, "wavenumbers_cm-1": "276i 35 59 92 154 225 535 564 688 873 2175 3692", "structure_Å": "O1 0.00 0.00 1.83; H2 1.54 -0.30 2.24; H3 -0.67 0.32 2.45; Cl4 2.83 -0.57 2.44; Si(s) -0.32 0.12 0.16"}}, "run_times": ["a search for a fragment's poses with the learned potential PET-MAD (99 atoms): 158 s on 16 vCPUs (AMD EPYC).", "a search for a step's saddles with the learned potential PET-MAD (100 atoms): 1,019 s on 16 vCPUs (AMD EPYC).", "rev-vdW-DF2 search for a saddle and its ends in our DFT code, with the learned potential PET-MAD choosing the steps, 2 runs (100 atoms): 849 to 3,386 s each on 16 vCPUs (Intel Xeon).", "rev-vdW-DF2 relaxation of a slab in our DFT code (96 atoms): 55 s on 16 vCPUs (AMD EPYC).", "rev-vdW-DF2 single point on a slab in our DFT code, with a search for lower electronic states, 3 runs (96 to 100 atoms): 24 to 614 s each on 16 vCPUs (AMD EPYC, Intel Xeon).", "r²SCAN+rVV10 single point on a slab in our DFT code, with a search for lower electronic states, 2 runs (96 to 100 atoms): 126 to 178 s each on 16 vCPUs (AMD EPYC, Intel Xeon).", "optB88-vdW single point on a slab in our DFT code, with a search for lower electronic states, 2 runs (96 to 100 atoms): 24 to 34 s each on 16 vCPUs (AMD EPYC).", "RPBE single point on a slab in our DFT code, with a search for lower electronic states, 2 runs (96 to 100 atoms): 22 to 37 s each on 16 vCPUs (AMD EPYC, Intel Xeon).", "searches for saddles and their ends with a learned potential, and not DFT (100 atoms): 42 s on one shared H100.", "rev-vdW-DF2 force constants of an adsorbate by finite differences in our DFT code (100 atoms): 442 s on 16 vCPUs (AMD EPYC)."]}